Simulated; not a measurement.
{"formula": "K4ThMo4O16", "space_group": "I4_1/a", "property": "relaxed structure and formation energy", "method": {"name": "r²SCAN", "program": "our DFT code", "known_error": "On oxides and halides in our tests, it missed measured formation enthalpies by 0.07 eV per atom and volumes by 1% on average. Its competing phases and elements may have used any of our builds. Put on one zero, their energies agreed within 0.13 meV per atom in nine of ten, but about one magnetic run in fifty ended in another state."}, "notes": ["A learned potential took the relaxation's first steps, and DFT finished it. No distortion of lower symmetry was looked for, except any that an order of spins or orbitals brings, so the crystal may be unstable against one.", "The values with spin–orbit coupling rest on a further run, with no atom moved. All the others leave it out. In our tests on ThN and ThTe, the coupling raised the formation energy by 0.01 eV per atom in our DFT code, but by 0.06 and 0.03 in VASP.", "The hull is built from a list of measured and predicted phases of these elements, in the same method. Most of those were relaxed by a learned potential and then loosely by DFT, which in a few left the potential's cell as it was.", "In our tests the cohesive energies of 22 transition metals missed by 0.4 eV per atom on average, and a compound carries its elements' errors in proportion.", "In our tests the cohesive energies of Th to Cm missed by up to 1 eV per atom.", "A label such as O1 counts that element's sites, in the structure's order.", "The formation energy is relative to bcc K, fcc Th, bcc Mo and O₂ molecules.", "Our list of phases has no other structure of this formula, so none was compared.", "Thorium has no stable isotope, so this crystal is radioactive.", "In a wide-gap oxide of Ti, V, Nb, Ta, Mo or W, the gap in r²SCAN is typically 0 to 15% below the measured edge of absorption, by our tests."], "structure": {"origin_choice": 2, "cell": {"a": 11.659, "c": 13.061}, "sites": [["K", "16f", 0.097, 0.0121, 0.3563], ["Th", "4a", 0, 0.25, 0.125], ["Mo", "16f", 0.0904, 0.0712, 0.8846], ["O", "16f", 0.0344, 0.4033, 0.8161], ["O", "16f", 0.0705, 0.3572, 0.2682], ["O", "16f", 0.0899, 0.4275, 0.0632], ["O", "16f", 0.1588, 0.4565, 0.448]], "relaxed_in": "r²SCAN", "before_relaxation": {"source": "a measured one from the Crystallography Open Database", "space_group": "I4_1/a", "origin_choice": 2, "cell": {"a": 11.586, "c": 13.069}, "sites": [["K", "16f", 0.0963, 0.011, 0.3568], ["Th", "4a", 0, 0.25, 0.125], ["Mo", "16f", 0.0906, 0.072, 0.884], ["O", "16f", 0.0344, 0.4032, 0.8155], ["O", "16f", 0.0705, 0.3561, 0.2685], ["O", "16f", 0.0916, 0.4275, 0.0649], ["O", "16f", 0.1557, 0.4572, 0.4477]]}}, "values": {"formation_energy_eV_per_atom": -2.502, "energy_above_hull_meV_per_atom": 0, "cohesive_energy_eV_per_atom": 5.59, "band_gap_eV": 4.49, "gap_is_direct": true, "least_direct_gap_eV": 4.49, "density_g_per_cm3": 3.85, "volume_Å3_per_atom": 17.76, "magnetic_order": "none", "formation_energy_with_spin_orbit_eV_per_atom": -2.502, "band_gap_with_spin_orbit_eV": 4.47, "least_direct_gap_with_spin_orbit_eV": 4.47, "dimensions_of_bonding": 3, "is_polar": false, "nearest_neighbours_Å": {"Mo–O": 1.73, "Th–O": 2.4, "K–O": 2.66}, "neighbours": {"K": "7 O at 2.66 to 3.24 Å [1 more O at 3.86 Å]", "Th": "8 O (4 at 2.40 and 4 at 2.46 Å) [ThO₈ triangular dodecahedron]", "Mo": "4 O at 1.73 to 1.81 Å [MoO₄ tetrahedron, angles 105 to 113°]", "O1": "1 Mo at 1.73 Å and 2 K at 2.66 and 2.69 Å", "O2 and O3": "1 Mo at 1.80 to 1.81 Å, 1 Th at 2.40 to 2.46 Å and 1 K at 2.73 to 2.96 Å", "O4": "1 Mo at 1.75 Å and 3 K (1 at 2.68, 1 at 2.73 and 1 at 3.24 Å)"}, "shortest_distances_of_other_pairs_Å": {"K–Mo": 3.65, "Th–Mo": 3.89}, "lowest_mixture_of_other_formulas": [{"formula": "K8ThMo6O24", "space_group": "P-1", "share_of_atoms": 0.52, "formation_energy_eV_per_atom": -2.421, "structure_is_from": "the Materials Project"}, {"formula": "K2ThMo3O12", "space_group": "C2/c", "share_of_atoms": 0.48, "formation_energy_eV_per_atom": -2.568, "structure_is_from": "the Materials Project"}], "energy_above_that_mixture_meV_per_atom": -11}, "measured": ["Measured at 293 K: a = 11.586 Å and c = 13.069 Å (Acta Crystallographica C, 1991; COD 2020752). The relaxed volume is 1.2% larger. In the measured cell, the relaxed fractional coordinates put every atom within 0.04 Å of its measured place.", "Measured on K4Th(MoO4)4 (tetragonal scheelite superstructure): density 3.89 g/cm³ (single crystal, from lattice constants, X-ray).", "Measured: volume 17.54 Å³/atom (293 K, diffraction)."], "notes_on_the_results": {"notes": ["Through its 8 O, Th shares corners with 8 Mo. Through its 4 O, Mo shares corners with 2 Th. That count leaves out K.", "The relaxed crystal is itself among the listed phases, one from the Materials Project, and the Materials Project or the COD lists a sample in its space group.", "No moments survive from a start with parallel spins.", "The band gap is direct, at Γ. The valence bands are as high at a point near k = (0.5, 0, 0), to within 0.01 eV. Here k is in the reciprocal axes of the conventional cell."]}, "run_times": {"relaxation_and_ground_state": ["The learned potential PET-MAD, first guess at the structure, which DFT may not use (50 atoms): 14 s on 4 vCPUs (AMD EPYC).", "Our DFT code, r²SCAN single point, 2 runs (50 atoms): 13 s (16 k-points, spin-polarised) and 13 s (4×4×4 k-mesh) on 16 vCPUs (AMD EPYC).", "Our DFT code, r²SCAN single point (50 atoms, 2×2×2 k-mesh): 43 s on 4 vCPUs (Intel Xeon).", "Our DFT code, r²SCAN relaxation (50 atoms, 16 k-points, 5 steps): 17 s on 16 vCPUs (Intel Xeon).", "Our DFT code, r²SCAN single point with band energies, 2 runs (50 atoms, 16 k-points): 10 s (bands at 14 k-points) and 12 s (bands at 16 k-points) on 16 vCPUs (AMD EPYC).", "Our DFT code, r²SCAN+SOC single point with band energies (50 atoms, 2×2×2 k-mesh, bands at 8 k-points): 39 s on 16 vCPUs (Intel Xeon).", "Together these used 32 vCPU-minutes."]}}